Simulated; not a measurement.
{"material": "amorphous Zr₀.₈Ti₀.₂O₁.₂₂N₀.₅₂ on GaN", "family": "amorphous insulators on GaN and silicon carbide", "design": {"channel": "GaN", "host": "Zr", "guest": "Ti", "share": 0.2, "nitrogen": 0.3}, "what": "one periodic stack of amorphous Zr₀.₈Ti₀.₂O₁.₂₂N₀.₅₂ and GaN(0001), with two interfaces", "formula": "Ga120Ti8Zr32H18N144O53", "method": "Quenched from the melt with the learned potential PET-MAD, and partly relaxed in r²SCAN with the channel's inner planes held. The barriers use this stack's line-up, HSE06 edges for the channel, and dielectric-dependent PBE0 edges for the vibrating glass. The channel is two mirrored halves, whose backs are capped with hydrogen and face each other across a gap.", "check_against_measurements": {"summary": "Barriers for holes were compared with 18 photoemission values from three groups, mostly of simple oxides on GaN. A change of insulator within one group's values was 0.63 eV off, against 1.03 eV for predicting no change, but among the metal oxides alone it was hardly better than predicting no change. Barriers for electrons failed the same check (1.6 eV off, no better than no change), and oxynitrides, the interface's own dipole and the other properties are unchecked.", "properties": {"barrier for holes": {"bar": "missed, with an error in a change of 0.63 eV, where 0.5 was allowed and predicting no change gives 1.03", "least_change_taken_as_resolved": "0.65 eV"}}, "failed": {"barrier for electrons": "an error in a change of 1.63 eV, against a bar of 0.50 and 1.60 for predicting no change"}}, "known_limit": "Against 12 measured cases on GaN and SiC, ten of this method's conduction edges were within about 0.8 eV, as often high as low. MgO's was about 3 eV too low, and that of an oxide of Al and Ti 1.5 eV too high. So a change in the barrier for electrons between insulators was no better than predicting none.", "caveats": ["By our own rule, a cell is partly crystallised if its cations' strongest Bragg peak is over half a perfect crystal's. Glassy ones have 0.15 to 0.4 of it, and some lie between.", "The hybrid's gaps of these glasses can miss those of real films by about 2 eV either way. Silica's is 9.9 eV against a measured 8.9 (Afanas'ev and Stesmans, 2000), and MgO's barriers on GaN are 2.3 eV for holes and 0.1 for electrons, against a measured 1.2 and 2.8 (Supardan and colleagues, 2019)."], "against_photoemission": "This very pair wasn't compared. In the check's ZrO₂ on GaN, the insulator's conduction edge over the channel's valence edge is 0.32 eV below one group's measured value, and the barrier for holes is 0.75 eV above one group's measured value. Nitrogen moves the valence edge, and this design may miss by another amount.", "quench_ps": 13.8, "partly_crystallised": false, "strongest_bragg_peak_of_the_cations": 0.394, "barriers_ev": {"electrons": 0.57, "holes": 0.059}, "r2scan_gap_at_one_k_point_ev": 2.276, "largest_force_left_ev_angstrom": 0.105, "structure_from_learned_potential": {"lattice_angstrom": [[9.567, 5.524, 0.0], [-9.567, 5.524, 0.0], [0.0, 0.0, 44.523]], "sites_fractional": [["Ga", 0.9941, 0.5009, 0.6298], ["Ga", 0.1685, 0.834, 0.6299], ["Ga", 0.997, 0.0002, 0.6326], ["Ga", 0.1646, 0.3312, 0.6296], ["Ga", 0.3346, 0.6661, 0.6317], ["Ga", 0.326, 0.1652, 0.6276], ["Ga", 0.4986, 0.5008, 0.6298], ["Ga", 0.6641, 0.8331, 0.6318], ["Ga", 0.4984, 0.0025, 0.6309], ["Ga", 0.6635, 0.3329, 0.6275], ["Ga", 0.8332, 0.6686, 0.6298], ["Ga", 0.8317, 0.1676, 0.6311], ["N", 0.1665, 0.6652, 0.617], ["N", 0.3309, 0.0002, 0.615], ["N", 0.1594, 0.164, 0.6151], ["N", 0.3307, 0.4996, 0.6162], ["N", 0.4984, 0.8341, 0.6167], ["N", 0.4953, 0.3334, 0.6152], ["N", 0.6662, 0.668, 0.6164], ["N", 0.8315, 0.999, 0.6166], ["N", 0.6658, 0.1665, 0.6156], ["N", 0.8301, 0.5013, 0.6149], ["N", 0.0012, 0.8358, 0.6166], ["N", 0.9992, 0.3359, 0.6161], ["Ga", 0.1671, 0.6663, 0.5723], ["Ga", 0.3332, 0.9996, 0.5715], ["Ga", 0.1649, 0.1658, 0.5715], ["Ga", 0.3327, 0.5002, 0.572], ["Ga", 0.5001, 0.8334, 0.5725], ["Ga", 0.4992, 0.3336, 0.5713], ["Ga", 0.6669, 0.6673, 0.5721], ["Ga", 0.8333, 0.9997, 0.5726], ["Ga", 0.6668, 0.166, 0.5718], ["Ga", 0.8334, 0.5006, 0.5713], ["Ga", 0.0006, 0.8346, 0.5723], ["Ga", 0.9997, 0.3333, 0.5721], ["N", 0.0, 0.5, 0.5575], ["N", 0.1667, 0.8333, 0.5575], ["N", 0.0, 0.0, 0.5575], ["N", 0.1667, 0.3333, 0.5575], ["N", 0.3333, 0.6667, 0.5575], ["N", 0.3333, 0.1667, 0.5575], ["N", 0.5, 0.5, 0.5575], ["N", 0.6667, 0.8333, 0.5575], ["N", 0.5, 0.0, 0.5575], ["N", 0.6667, 0.3333, 0.5575], ["N", 0.8333, 0.6667, 0.5575], ["N", 0.8333, 0.1667, 0.5575], ["Ga", 0.0, 0.5, 0.5135], ["Ga", 0.1667, 0.8333, 0.5135], ["Ga", 0.0, 0.0, 0.5135], ["Ga", 0.1667, 0.3333, 0.5135], ["Ga", 0.3333, 0.6667, 0.5135], ["Ga", 0.3333, 0.1667, 0.5135], ["Ga", 0.5, 0.5, 0.5135], ["Ga", 0.6667, 0.8333, 0.5135], ["Ga", 0.5, 0.0, 0.5135], ["Ga", 0.6667, 0.3333, 0.5135], ["Ga", 0.8333, 0.6667, 0.5135], ["Ga", 0.8333, 0.1667, 0.5135], ["N", 0.1667, 0.6667, 0.4991], ["N", 0.3333, 1.0, 0.4991], ["N", 0.1667, 0.1667, 0.4991], ["N", 0.3333, 0.5, 0.4991], ["N", 0.5, 0.8333, 0.4991], ["N", 0.5, 0.3333, 0.4991], ["N", 0.6667, 0.6667, 0.4991], ["N", 0.8333, 1.0, 0.4991], ["N", 0.6667, 0.1667, 0.4991], ["N", 0.8333, 0.5, 0.4991], ["N", 0.0, 0.8333, 0.4991], ["N", 1.0, 0.3333, 0.4991], ["Ga", 0.1667, 0.6667, 0.4552], ["Ga", 0.3333, 1.0, 0.4552], ["Ga", 0.1667, 0.1667, 0.4552], ["Ga", 0.3333, 0.5, 0.4552], ["Ga", 0.5, 0.8333, 0.4552], ["Ga", 0.5, 0.3333, 0.4552], ["Ga", 0.6667, 0.6667, 0.4552], ["Ga", 0.8333, 1.0, 0.4552], ["Ga", 0.6667, 0.1667, 0.4552], ["Ga", 0.8333, 0.5, 0.4552], ["Ga", 0.0, 0.8333, 0.4552], ["Ga", 1.0, 0.3333, 0.4552], ["N", 0.0, 0.5, 0.4408], ["N", 0.1667, 0.8333, 0.4408], ["N", 0.0, 0.0, 0.4408], ["N", 0.1667, 0.3333, 0.4408], ["N", 0.3333, 0.6667, 0.4408], ["N", 0.3333, 0.1667, 0.4408], ["N", 0.5, 0.5, 0.4408], ["N", 0.6667, 0.8333, 0.4408], ["N", 0.5, 0.0, 0.4408], ["N", 0.6667, 0.3333, 0.4408], ["N", 0.8333, 0.6667, 0.4408], ["N", 0.8333, 0.1667, 0.4408], ["Ga", 0.0, 0.5, 0.3968], ["Ga", 0.1667, 0.8333, 0.3968], ["Ga", 0.0, 0.0, 0.3968], ["Ga", 0.1667, 0.3333, 0.3968], ["Ga", 0.3333, 0.6667, 0.3968], ["Ga", 0.3333, 0.1667, 0.3968], ["Ga", 0.5, 0.5, 0.3968], ["Ga", 0.6667, 0.8333, 0.3968], ["Ga", 0.5, 0.0, 0.3968], ["Ga", 0.6667, 0.3333, 0.3968], ["Ga", 0.8333, 0.6667, 0.3968], ["Ga", 0.8333, 0.1667, 0.3968], ["N", 0.1667, 0.6667, 0.3825], ["N", 0.3333, 1.0, 0.3825], ["N", 0.1667, 0.1667, 0.3825], ["N", 0.3333, 0.5, 0.3825], ["N", 0.5, 0.8333, 0.3825], ["N", 0.5, 0.3333, 0.3825], ["N", 0.6667, 0.6667, 0.3825], ["N", 0.8333, 1.0, 0.3825], ["N", 0.6667, 0.1667, 0.3825], ["N", 0.8333, 0.5, 0.3825], ["N", 0.0, 0.8333, 0.3825], ["N", 1.0, 0.3333, 0.3825], ["H", 0.3333, 1.0, 0.3596], ["H", 0.1667, 0.1667, 0.3596], ["H", 0.3333, 0.5, 0.3596], ["H", 0.5, 0.8333, 0.3596], ["H", 0.6667, 0.6667, 0.3596], ["H", 0.6667, 0.1667, 0.3596], ["H", 0.8333, 0.5, 0.3596], ["H", 0.0, 0.8333, 0.3596], ["H", 1.0, 0.3333, 0.3596], ["Ga", 0.0087, 0.5003, 0.9982], ["Ga", 0.1711, 0.8315, 0.0001], ["Ga", 0.9993, 0.9998, 0.9997], ["Ga", 0.1721, 0.3275, 0.9986], ["Ga", 0.3367, 0.6658, 0.0003], ["Ga", 0.3378, 0.1615, 0.9984], ["Ga", 0.5019, 0.4976, 0.0015], ["Ga", 0.6634, 0.8243, 0.0006], ["Ga", 0.5034, 0.9962, 0.0018], ["Ga", 0.6726, 0.332, 0.0009], ["Ga", 0.84, 0.6677, 0.0013], ["Ga", 0.8357, 0.1691, 0.9998], ["N", 0.1711, 0.6665, 0.0147], ["N", 0.3358, 0.9977, 0.0145], ["N", 0.1706, 0.1615, 0.0138], ["N", 0.3338, 0.496, 0.0138], ["N", 0.5012, 0.8283, 0.0158], ["N", 0.5025, 0.33, 0.0137], ["N", 0.6706, 0.663, 0.015], ["N", 0.8308, 0.9969, 0.0136], ["N", 0.6704, 0.1669, 0.0153], ["N", 0.8409, 0.5006, 0.014], ["N", 0.0043, 0.8358, 0.0139], ["N", 0.0066, 0.3323, 0.0135], ["Ga", 0.1671, 0.6666, 0.0582], ["Ga", 0.3335, 0.0001, 0.0582], ["Ga", 0.1675, 0.1661, 0.0579], ["Ga", 0.3325, 0.4992, 0.0581], ["Ga", 0.4998, 0.8323, 0.0589], ["Ga", 0.5001, 0.3323, 0.0581], ["Ga", 0.6672, 0.6665, 0.0588], ["Ga", 0.8329, 0.9997, 0.058], ["Ga", 0.6676, 0.1668, 0.0588], ["Ga", 0.835, 0.5001, 0.0581], ["Ga", 0.0011, 0.8342, 0.0582], ["Ga", 0.0012, 0.3336, 0.0577], ["N", 0.0, 0.5, 0.0727], ["N", 0.1667, 0.8333, 0.0727], ["N", 0.0, 0.0, 0.0727], ["N", 0.1667, 0.3333, 0.0727], ["N", 0.3333, 0.6667, 0.0727], ["N", 0.3333, 0.1667, 0.0727], ["N", 0.5, 0.5, 0.0727], ["N", 0.6667, 0.8333, 0.0727], ["N", 0.5, 0.0, 0.0727], ["N", 0.6667, 0.3333, 0.0727], ["N", 0.8333, 0.6667, 0.0727], ["N", 0.8333, 0.1667, 0.0727], ["Ga", 0.0, 0.5, 0.1167], ["Ga", 0.1667, 0.8333, 0.1167], ["Ga", 0.0, 0.0, 0.1167], ["Ga", 0.1667, 0.3333, 0.1167], ["Ga", 0.3333, 0.6667, 0.1167], ["Ga", 0.3333, 0.1667, 0.1167], ["Ga", 0.5, 0.5, 0.1167], ["Ga", 0.6667, 0.8333, 0.1167], ["Ga", 0.5, 0.0, 0.1167], ["Ga", 0.6667, 0.3333, 0.1167], ["Ga", 0.8333, 0.6667, 0.1167], ["Ga", 0.8333, 0.1667, 0.1167], ["N", 0.1667, 0.6667, 0.131], ["N", 0.3333, 1.0, 0.131], ["N", 0.1667, 0.1667, 0.131], ["N", 0.3333, 0.5, 0.131], ["N", 0.5, 0.8333, 0.131], ["N", 0.5, 0.3333, 0.131], ["N", 0.6667, 0.6667, 0.131], ["N", 0.8333, 1.0, 0.131], ["N", 0.6667, 0.1667, 0.131], ["N", 0.8333, 0.5, 0.131], ["N", 0.0, 0.8333, 0.131], ["N", 1.0, 0.3333, 0.131], ["Ga", 0.1667, 0.6667, 0.175], ["Ga", 0.3333, 1.0, 0.175], ["Ga", 0.1667, 0.1667, 0.175], ["Ga", 0.3333, 0.5, 0.175], ["Ga", 0.5, 0.8333, 0.175], ["Ga", 0.5, 0.3333, 0.175], ["Ga", 0.6667, 0.6667, 0.175], ["Ga", 0.8333, 1.0, 0.175], ["Ga", 0.6667, 0.1667, 0.175], ["Ga", 0.8333, 0.5, 0.175], ["Ga", 0.0, 0.8333, 0.175], ["Ga", 1.0, 0.3333, 0.175], ["N", 0.0, 0.5, 0.1894], ["N", 0.1667, 0.8333, 0.1894], ["N", 0.0, 0.0, 0.1894], ["N", 0.1667, 0.3333, 0.1894], ["N", 0.3333, 0.6667, 0.1894], ["N", 0.3333, 0.1667, 0.1894], ["N", 0.5, 0.5, 0.1894], ["N", 0.6667, 0.8333, 0.1894], ["N", 0.5, 0.0, 0.1894], ["N", 0.6667, 0.3333, 0.1894], ["N", 0.8333, 0.6667, 0.1894], ["N", 0.8333, 0.1667, 0.1894], ["Ga", 0.0, 0.5, 0.2333], ["Ga", 0.1667, 0.8333, 0.2333], ["Ga", 0.0, 0.0, 0.2333], ["Ga", 0.1667, 0.3333, 0.2333], ["Ga", 0.3333, 0.6667, 0.2333], ["Ga", 0.3333, 0.1667, 0.2333], ["Ga", 0.5, 0.5, 0.2333], ["Ga", 0.6667, 0.8333, 0.2333], ["Ga", 0.5, 0.0, 0.2333], ["Ga", 0.6667, 0.3333, 0.2333], ["Ga", 0.8333, 0.6667, 0.2333], ["Ga", 0.8333, 0.1667, 0.2333], ["N", 0.1667, 0.6667, 0.2477], ["N", 0.3333, 1.0, 0.2477], ["N", 0.1667, 0.1667, 0.2477], ["N", 0.3333, 0.5, 0.2477], ["N", 0.5, 0.8333, 0.2477], ["N", 0.5, 0.3333, 0.2477], ["N", 0.6667, 0.6667, 0.2477], ["N", 0.8333, 1.0, 0.2477], ["N", 0.6667, 0.1667, 0.2477], ["N", 0.8333, 0.5, 0.2477], ["N", 0.0, 0.8333, 0.2477], ["N", 1.0, 0.3333, 0.2477], ["H", 0.3333, 1.0, 0.2706], ["H", 0.1667, 0.1667, 0.2706], ["H", 0.3333, 0.5, 0.2706], ["H", 0.5, 0.8333, 0.2706], ["H", 0.6667, 0.6667, 0.2706], ["H", 0.6667, 0.1667, 0.2706], ["H", 0.8333, 0.5, 0.2706], ["H", 0.0, 0.8333, 0.2706], ["H", 1.0, 0.3333, 0.2706], ["O", 0.1551, 0.3126, 0.6718], ["N", 0.4745, 0.0143, 0.6726], ["N", 0.2948, 0.5773, 0.8342], ["Zr", 0.0292, 0.828, 0.8117], ["N", 0.5001, 0.975, 0.8511], ["Zr", 0.7398, 0.7425, 0.8673], ["O", 0.218, 0.7678, 0.8501], ["N", 0.6385, 0.1202, 0.9087], ["Ti", 0.7725, 0.2954, 0.9248], ["O", 0.3324, 0.2069, 0.7262], ["O", 0.8239, 0.9525, 0.8536], ["O", 0.1656, 0.7698, 0.792], ["Zr", 0.014, 0.831, 0.9301], ["O", 0.3544, 0.1541, 0.9561], ["Ti", 0.1526, 0.1633, 0.6967], ["O", 0.8954, 0.8495, 0.8975], ["Ti", 0.9927, 0.1666, 0.9391], ["O", 0.6954, 0.3565, 0.9591], ["Zr", 0.014, 0.048, 0.8763], ["O", 0.1246, 0.5176, 0.7276], ["Zr", 0.9944, 0.0451, 0.7635], ["N", 0.9122, 0.6581, 0.7285], ["O", 0.5771, 0.8387, 0.9008], ["O", 0.4931, 0.5209, 0.6711], ["O", 0.8555, 0.6689, 0.6715], ["N", 0.5215, 0.9948, 0.9605], ["O", 0.5813, 0.0318, 0.7819], ["Zr", 0.6095, 0.8898, 0.7575], ["O", 0.1743, 0.8218, 0.6727], ["O", 0.6373, 0.7992, 0.9587], ["N", 0.3961, 0.387, 0.9057], ["O", 0.1021, 0.9895, 0.7287], ["O", 0.902, 0.6314, 0.7866], ["Zr", 0.3984, 0.7548, 0.8667], ["Zr", 0.9227, 0.3127, 0.8084], ["Zr", 0.6732, 0.211, 0.7487], ["N", 0.1561, 0.0325, 0.7885], ["O", 0.6114, 0.3429, 0.7264], ["O", 0.5133, 0.5082, 0.9595], ["Ti", 0.4432, 0.0425, 0.9293], ["O", 0.8019, 0.8943, 0.7395], ["Zr", 0.16, 0.3873, 0.7581], ["O", 0.1548, 0.0232, 0.907], ["N", 0.3362, 0.8787, 0.9068], ["N", 0.0883, 0.4955, 0.7857], ["Zr", 0.8006, 0.4876, 0.6988], ["Zr", 0.811, 0.0025, 0.696], ["N", 0.8243, 0.6367, 0.8444], ["Zr", 0.4704, 0.5722, 0.8122], ["Zr", 0.1836, 0.6647, 0.9304], ["Zr", 0.0639, 0.6333, 0.7541], ["O", 0.9829, 0.0049, 0.9569], ["N", 0.009, 0.212, 0.7858], ["Zr", 0.2847, 0.0306, 0.7535], ["Ti", 0.7497, 0.4878, 0.8094], ["N", 0.9999, 0.998, 0.6771], ["N", 0.6189, 0.5027, 0.787], ["Zr", 0.8962, 0.5262, 0.8769], ["Zr", 0.5166, 0.3299, 0.8734], ["O", 0.6408, 0.6308, 0.9059], ["Zr", 0.0028, 0.3455, 0.6948], ["Zr", 0.0215, 0.8212, 0.6977], ["O", 0.1625, 0.8212, 0.9582], ["Zr", 0.2667, 0.4076, 0.8728], ["Zr", 0.752, 0.6947, 0.763], ["Zr", 0.3589, 0.8438, 0.6976], ["N", 0.3001, 0.5905, 0.8995], ["O", 0.0988, 0.9417, 0.8504], ["O", 0.5575, 0.7132, 0.8491], ["O", 0.3455, 0.4672, 0.7253], ["O", 0.4422, 0.1903, 0.7816], ["O", 0.4625, 0.0565, 0.7293], ["N", 0.0516, 0.2096, 0.7251], ["O", 0.0457, 0.5201, 0.958], ["O", 0.7279, 0.0739, 0.7315], ["Ti", 0.1587, 0.6149, 0.8206], ["O", 0.9199, 0.371, 0.9004], ["O", 0.6456, 0.3413, 0.6692], ["O", 0.6659, 0.8362, 0.6739], ["O", 0.1768, 0.284, 0.9571], ["O", 0.4067, 0.1568, 0.8992], ["O", 0.1227, 0.2351, 0.9029], ["O", 0.3104, 0.1708, 0.6697], ["O", 0.4747, 0.7819, 0.725], ["O", 0.8468, 0.6803, 0.9584], ["O", 0.3913, 0.1453, 0.8411], ["O", 0.8887, 0.8622, 0.7907], ["Zr", 0.4706, 0.4004, 0.7494], ["O", 0.3531, 0.676, 0.6744], ["Zr", 0.6926, 0.0333, 0.8704], ["Zr", 0.2828, 0.2234, 0.8138], ["N", 0.8493, 0.1748, 0.6732], ["O", 0.142, 0.2176, 0.8462], ["O", 0.7683, 0.1755, 0.8378], ["O", 0.2106, 0.8238, 0.732], ["N", 0.326, 0.3881, 0.7833], ["Zr", 0.5698, 0.1449, 0.8184], ["Ti", 0.2804, 0.2192, 0.9253], ["Ti", 0.4694, 0.6118, 0.7007], ["O", 0.6566, 0.3443, 0.8402], ["O", 0.8484, 0.356, 0.7233], ["O", 0.6083, 0.5947, 0.7276], ["N", 0.0235, 0.6802, 0.9055], ["N", 0.4212, 0.4069, 0.8445], ["N", 0.758, 0.3199, 0.7886], ["Zr", 0.4715, 0.6338, 0.9283], ["O", 0.9918, 0.4809, 0.8405], ["N", 0.7072, 0.4163, 0.9014], ["Zr", 0.6815, 0.5185, 0.9376], ["O", 0.9613, 0.4862, 0.6719], ["Zr", 0.2868, 0.9646, 0.8702], ["Zr", 0.4764, 0.1856, 0.692], ["Zr", 0.6765, 0.9809, 0.9386], ["N", 0.845, 0.1814, 0.9565], ["N", 0.596, 0.7352, 0.783], ["O", 0.8643, 0.0686, 0.9063], ["O", 0.3451, 0.6635, 0.9585]]}, "structure_after_r2scan": {"lattice_angstrom": [[9.567, 5.524, 0.0], [-9.567, 5.524, 0.0], [0.0, 0.0, 44.523]], "sites_fractional": [["Ga", 0.9923, 0.5005, 0.63], ["Ga", 0.1661, 0.8338, 0.6297], ["Ga", 0.9949, 1.0, 0.6327], ["Ga", 0.1627, 0.3315, 0.6296], ["Ga", 0.3324, 0.6662, 0.6317], ["Ga", 0.3238, 0.1648, 0.6275], ["Ga", 0.4962, 0.5007, 0.6302], ["Ga", 0.6621, 0.8329, 0.6316], ["Ga", 0.496, 0.0021, 0.6311], ["Ga", 0.6615, 0.3329, 0.6276], ["Ga", 0.8312, 0.668, 0.6298], ["Ga", 0.8299, 0.1672, 0.6314], ["N", 0.1643, 0.6651, 0.6169], ["N", 0.3287, 1.0, 0.6149], ["N", 0.1576, 0.1642, 0.6151], ["N", 0.3291, 0.4998, 0.6162], ["N", 0.4965, 0.834, 0.6166], ["N", 0.4933, 0.3335, 0.6152], ["N", 0.6641, 0.6674, 0.6164], ["N", 0.8296, 0.9989, 0.6165], ["N", 0.6639, 0.1666, 0.6156], ["N", 0.8284, 0.5009, 0.6149], ["N", 0.9991, 0.8354, 0.6165], ["N", 0.9973, 0.3358, 0.6161], ["Ga", 0.1669, 0.6663, 0.5724], ["Ga", 0.3331, 0.9997, 0.5716], ["Ga", 0.1645, 0.1658, 0.5716], ["Ga", 0.3326, 0.5002, 0.5722], ["Ga", 0.4999, 0.8336, 0.5726], ["Ga", 0.4991, 0.3338, 0.5715], ["Ga", 0.6666, 0.6673, 0.5723], ["Ga", 0.8332, 0.9998, 0.5727], ["Ga", 0.6666, 0.1659, 0.572], ["Ga", 0.8332, 0.5005, 0.5714], ["Ga", 0.0003, 0.8345, 0.5724], ["Ga", 0.9994, 0.3334, 0.5722], ["N", 0.0, 0.5, 0.5575], ["N", 0.1667, 0.8333, 0.5575], ["N", 0.0, 0.0, 0.5575], ["N", 0.1667, 0.3333, 0.5575], ["N", 0.3333, 0.6667, 0.5575], ["N", 0.3333, 0.1667, 0.5575], ["N", 0.5, 0.5, 0.5575], ["N", 0.6667, 0.8333, 0.5575], ["N", 0.5, 0.0, 0.5575], ["N", 0.6667, 0.3333, 0.5575], ["N", 0.8333, 0.6667, 0.5575], ["N", 0.8333, 0.1667, 0.5575], ["Ga", 0.0, 0.5, 0.5135], ["Ga", 0.1667, 0.8333, 0.5135], ["Ga", 0.0, 0.0, 0.5135], ["Ga", 0.1667, 0.3333, 0.5135], ["Ga", 0.3333, 0.6667, 0.5135], ["Ga", 0.3333, 0.1667, 0.5135], ["Ga", 0.5, 0.5, 0.5135], ["Ga", 0.6667, 0.8333, 0.5135], ["Ga", 0.5, 0.0, 0.5135], ["Ga", 0.6667, 0.3333, 0.5135], ["Ga", 0.8333, 0.6667, 0.5135], ["Ga", 0.8333, 0.1667, 0.5135], ["N", 0.1667, 0.6667, 0.4991], ["N", 0.3333, 1.0, 0.4991], ["N", 0.1667, 0.1667, 0.4991], ["N", 0.3333, 0.5, 0.4991], ["N", 0.5, 0.8333, 0.4991], ["N", 0.5, 0.3333, 0.4991], ["N", 0.6667, 0.6667, 0.4991], ["N", 0.8333, 1.0, 0.4991], ["N", 0.6667, 0.1667, 0.4991], ["N", 0.8333, 0.5, 0.4991], ["N", 0.0, 0.8333, 0.4991], ["N", 1.0, 0.3333, 0.4991], ["Ga", 0.1667, 0.6667, 0.4552], ["Ga", 0.3333, 1.0, 0.4552], ["Ga", 0.1667, 0.1667, 0.4552], ["Ga", 0.3333, 0.5, 0.4552], ["Ga", 0.5, 0.8333, 0.4552], ["Ga", 0.5, 0.3333, 0.4552], ["Ga", 0.6667, 0.6667, 0.4552], ["Ga", 0.8333, 1.0, 0.4552], ["Ga", 0.6667, 0.1667, 0.4552], ["Ga", 0.8333, 0.5, 0.4552], ["Ga", 0.0, 0.8333, 0.4552], ["Ga", 1.0, 0.3333, 0.4552], ["N", 0.0, 0.5, 0.4408], ["N", 0.1667, 0.8333, 0.4408], ["N", 0.0, 0.0, 0.4408], ["N", 0.1667, 0.3333, 0.4408], ["N", 0.3333, 0.6667, 0.4408], ["N", 0.3333, 0.1667, 0.4408], ["N", 0.5, 0.5, 0.4408], ["N", 0.6667, 0.8333, 0.4408], ["N", 0.5, 0.0, 0.4408], ["N", 0.6667, 0.3333, 0.4408], ["N", 0.8333, 0.6667, 0.4408], ["N", 0.8333, 0.1667, 0.4408], ["Ga", 0.0, 0.5, 0.3968], ["Ga", 0.1667, 0.8333, 0.3968], ["Ga", 0.0, 0.0, 0.3968], ["Ga", 0.1667, 0.3333, 0.3968], ["Ga", 0.3333, 0.6667, 0.3968], ["Ga", 0.3333, 0.1667, 0.3968], ["Ga", 0.5, 0.5, 0.3968], ["Ga", 0.6667, 0.8333, 0.3968], ["Ga", 0.5, 0.0, 0.3968], ["Ga", 0.6667, 0.3333, 0.3968], ["Ga", 0.8333, 0.6667, 0.3968], ["Ga", 0.8333, 0.1667, 0.3968], ["N", 0.1667, 0.6667, 0.3825], ["N", 0.3333, 1.0, 0.3825], ["N", 0.1667, 0.1667, 0.3825], ["N", 0.3333, 0.5, 0.3825], ["N", 0.5, 0.8333, 0.3825], ["N", 0.5, 0.3333, 0.3825], ["N", 0.6667, 0.6667, 0.3825], ["N", 0.8333, 1.0, 0.3825], ["N", 0.6667, 0.1667, 0.3825], ["N", 0.8333, 0.5, 0.3825], ["N", 0.0, 0.8333, 0.3825], ["N", 1.0, 0.3333, 0.3825], ["H", 0.3333, 1.0, 0.3596], ["H", 0.1667, 0.1667, 0.3596], ["H", 0.3333, 0.5, 0.3596], ["H", 0.5, 0.8333, 0.3596], ["H", 0.6667, 0.6667, 0.3596], ["H", 0.6667, 0.1667, 0.3596], ["H", 0.8333, 0.5, 0.3596], ["H", 0.0, 0.8333, 0.3596], ["H", 1.0, 0.3333, 0.3596], ["Ga", 0.0091, 0.5022, 0.9982], ["Ga", 0.1717, 0.8331, 0.9998], ["Ga", 0.0006, 0.0018, 0.9996], ["Ga", 0.1726, 0.3297, 0.9987], ["Ga", 0.3374, 0.6679, 0.0004], ["Ga", 0.3383, 0.1631, 0.9984], ["Ga", 0.5024, 0.4995, 0.0012], ["Ga", 0.6645, 0.8267, 0.0008], ["Ga", 0.5044, 0.9981, 0.0014], ["Ga", 0.6733, 0.3342, 0.0005], ["Ga", 0.8405, 0.6699, 0.001], ["Ga", 0.8371, 0.1719, 0.9997], ["N", 0.1716, 0.6683, 0.0147], ["N", 0.3366, 0.9991, 0.0144], ["N", 0.1715, 0.1636, 0.0139], ["N", 0.3349, 0.498, 0.0138], ["N", 0.5022, 0.8305, 0.0159], ["N", 0.5032, 0.3319, 0.0136], ["N", 0.6712, 0.6648, 0.015], ["N", 0.8325, 0.9992, 0.0137], ["N", 0.6712, 0.1692, 0.0152], ["N", 0.8414, 0.5027, 0.0139], ["N", 0.0052, 0.8374, 0.0138], ["N", 0.0078, 0.3347, 0.0137], ["Ga", 0.1671, 0.6667, 0.0581], ["Ga", 0.3335, 0.0, 0.0581], ["Ga", 0.1676, 0.1663, 0.0578], ["Ga", 0.3328, 0.4995, 0.0581], ["Ga", 0.5, 0.8328, 0.0589], ["Ga", 0.5001, 0.3325, 0.0579], ["Ga", 0.6673, 0.6667, 0.0587], ["Ga", 0.833, 0.0001, 0.0579], ["Ga", 0.6675, 0.1671, 0.0586], ["Ga", 0.835, 0.5003, 0.058], ["Ga", 0.0011, 0.8344, 0.0581], ["Ga", 0.0014, 0.3339, 0.0577], ["N", 0.0, 0.5, 0.0727], ["N", 0.1667, 0.8333, 0.0727], ["N", 0.0, 0.0, 0.0727], ["N", 0.1667, 0.3333, 0.0727], ["N", 0.3333, 0.6667, 0.0727], ["N", 0.3333, 0.1667, 0.0727], ["N", 0.5, 0.5, 0.0727], ["N", 0.6667, 0.8333, 0.0727], ["N", 0.5, 0.0, 0.0727], ["N", 0.6667, 0.3333, 0.0727], ["N", 0.8333, 0.6667, 0.0727], ["N", 0.8333, 0.1667, 0.0727], ["Ga", 0.0, 0.5, 0.1167], ["Ga", 0.1667, 0.8333, 0.1167], ["Ga", 0.0, 0.0, 0.1167], ["Ga", 0.1667, 0.3333, 0.1167], ["Ga", 0.3333, 0.6667, 0.1167], ["Ga", 0.3333, 0.1667, 0.1167], ["Ga", 0.5, 0.5, 0.1167], ["Ga", 0.6667, 0.8333, 0.1167], ["Ga", 0.5, 0.0, 0.1167], ["Ga", 0.6667, 0.3333, 0.1167], ["Ga", 0.8333, 0.6667, 0.1167], ["Ga", 0.8333, 0.1667, 0.1167], ["N", 0.1667, 0.6667, 0.131], ["N", 0.3333, 1.0, 0.131], ["N", 0.1667, 0.1667, 0.131], ["N", 0.3333, 0.5, 0.131], ["N", 0.5, 0.8333, 0.131], ["N", 0.5, 0.3333, 0.131], ["N", 0.6667, 0.6667, 0.131], ["N", 0.8333, 1.0, 0.131], ["N", 0.6667, 0.1667, 0.131], ["N", 0.8333, 0.5, 0.131], ["N", 0.0, 0.8333, 0.131], ["N", 1.0, 0.3333, 0.131], ["Ga", 0.1667, 0.6667, 0.175], ["Ga", 0.3333, 1.0, 0.175], ["Ga", 0.1667, 0.1667, 0.175], ["Ga", 0.3333, 0.5, 0.175], ["Ga", 0.5, 0.8333, 0.175], ["Ga", 0.5, 0.3333, 0.175], ["Ga", 0.6667, 0.6667, 0.175], ["Ga", 0.8333, 1.0, 0.175], ["Ga", 0.6667, 0.1667, 0.175], ["Ga", 0.8333, 0.5, 0.175], ["Ga", 0.0, 0.8333, 0.175], ["Ga", 1.0, 0.3333, 0.175], ["N", 0.0, 0.5, 0.1894], ["N", 0.1667, 0.8333, 0.1894], ["N", 0.0, 0.0, 0.1894], ["N", 0.1667, 0.3333, 0.1894], ["N", 0.3333, 0.6667, 0.1894], ["N", 0.3333, 0.1667, 0.1894], ["N", 0.5, 0.5, 0.1894], ["N", 0.6667, 0.8333, 0.1894], ["N", 0.5, 0.0, 0.1894], ["N", 0.6667, 0.3333, 0.1894], ["N", 0.8333, 0.6667, 0.1894], ["N", 0.8333, 0.1667, 0.1894], ["Ga", 0.0, 0.5, 0.2333], ["Ga", 0.1667, 0.8333, 0.2333], ["Ga", 0.0, 0.0, 0.2333], ["Ga", 0.1667, 0.3333, 0.2333], ["Ga", 0.3333, 0.6667, 0.2333], ["Ga", 0.3333, 0.1667, 0.2333], ["Ga", 0.5, 0.5, 0.2333], ["Ga", 0.6667, 0.8333, 0.2333], ["Ga", 0.5, 0.0, 0.2333], ["Ga", 0.6667, 0.3333, 0.2333], ["Ga", 0.8333, 0.6667, 0.2333], ["Ga", 0.8333, 0.1667, 0.2333], ["N", 0.1667, 0.6667, 0.2477], ["N", 0.3333, 1.0, 0.2477], ["N", 0.1667, 0.1667, 0.2477], ["N", 0.3333, 0.5, 0.2477], ["N", 0.5, 0.8333, 0.2477], ["N", 0.5, 0.3333, 0.2477], ["N", 0.6667, 0.6667, 0.2477], ["N", 0.8333, 1.0, 0.2477], ["N", 0.6667, 0.1667, 0.2477], ["N", 0.8333, 0.5, 0.2477], ["N", 0.0, 0.8333, 0.2477], ["N", 1.0, 0.3333, 0.2477], ["H", 0.3333, 1.0, 0.2706], ["H", 0.1667, 0.1667, 0.2706], ["H", 0.3333, 0.5, 0.2706], ["H", 0.5, 0.8333, 0.2706], ["H", 0.6667, 0.6667, 0.2706], ["H", 0.6667, 0.1667, 0.2706], ["H", 0.8333, 0.5, 0.2706], ["H", 0.0, 0.8333, 0.2706], ["H", 1.0, 0.3333, 0.2706], ["O", 0.1493, 0.3122, 0.6716], ["N", 0.4705, 0.0136, 0.6726], ["N", 0.2931, 0.5803, 0.8351], ["Zr", 0.0229, 0.829, 0.8116], ["N", 0.503, 0.9791, 0.8514], ["Zr", 0.7374, 0.7443, 0.8676], ["O", 0.2221, 0.7744, 0.8497], ["N", 0.6414, 0.1238, 0.9089], ["Ti", 0.7739, 0.2998, 0.9244], ["O", 0.3254, 0.2071, 0.7254], ["O", 0.8244, 0.9544, 0.8536], ["O", 0.1598, 0.7726, 0.7917], ["Zr", 0.0144, 0.834, 0.9302], ["O", 0.3531, 0.1536, 0.9564], ["Ti", 0.147, 0.1636, 0.6967], ["O", 0.8946, 0.8505, 0.8977], ["Ti", 0.9947, 0.1695, 0.9393], ["O", 0.6952, 0.3593, 0.9589], ["Zr", 0.0138, 0.0497, 0.8762], ["O", 0.1184, 0.5188, 0.7275], ["Zr", 0.9867, 0.0451, 0.7635], ["N", 0.9057, 0.6577, 0.7282], ["O", 0.5785, 0.8419, 0.9012], ["O", 0.4865, 0.5199, 0.6712], ["O", 0.8517, 0.6682, 0.6712], ["N", 0.5216, 0.9961, 0.9602], ["O", 0.5701, 0.0337, 0.782], ["Zr", 0.6003, 0.8909, 0.7577], ["O", 0.1694, 0.8229, 0.6722], ["O", 0.6384, 0.8041, 0.9591], ["N", 0.3944, 0.385, 0.9057], ["O", 0.0942, 0.9903, 0.7287], ["O", 0.8954, 0.6324, 0.7861], ["Zr", 0.3969, 0.7585, 0.8672], ["Zr", 0.9202, 0.3177, 0.8084], ["Zr", 0.668, 0.2125, 0.7488], ["N", 0.1497, 0.036, 0.7884], ["O", 0.6057, 0.3423, 0.7261], ["O", 0.5134, 0.5108, 0.9594], ["Ti", 0.4426, 0.0443, 0.9293], ["O", 0.7945, 0.8948, 0.7396], ["Zr", 0.1553, 0.3901, 0.7582], ["O", 0.156, 0.0232, 0.9063], ["N", 0.3357, 0.8807, 0.9067], ["N", 0.0878, 0.5007, 0.7858], ["Zr", 0.7945, 0.4868, 0.6989], ["Zr", 0.8042, 0.0013, 0.6962], ["N", 0.8255, 0.6431, 0.844], ["Zr", 0.468, 0.5767, 0.8123], ["Zr", 0.1818, 0.6635, 0.9305], ["Zr", 0.058, 0.6354, 0.7542], ["O", 0.9867, 0.0079, 0.9569], ["N", 0.9982, 0.2153, 0.7842], ["Zr", 0.277, 0.0327, 0.7533], ["Ti", 0.7464, 0.4907, 0.8093], ["N", 0.9946, 0.9967, 0.6768], ["N", 0.6148, 0.5069, 0.7876], ["Zr", 0.8968, 0.5308, 0.8767], ["Zr", 0.5159, 0.3321, 0.8733], ["O", 0.6373, 0.63, 0.9058], ["Zr", 0.9974, 0.345, 0.6951], ["Zr", 0.017, 0.8213, 0.6977], ["O", 0.1621, 0.8216, 0.9581], ["Zr", 0.266, 0.4091, 0.873], ["Zr", 0.746, 0.6943, 0.7625], ["Zr", 0.3525, 0.8428, 0.6977], ["N", 0.3026, 0.5944, 0.9], ["O", 0.0978, 0.9439, 0.8501], ["O", 0.557, 0.7198, 0.849], ["O", 0.3377, 0.4641, 0.7253], ["O", 0.4326, 0.203, 0.7798], ["O", 0.4548, 0.0563, 0.7292], ["N", 0.0461, 0.2103, 0.7247], ["O", 0.0418, 0.5189, 0.9578], ["O", 0.7202, 0.0733, 0.7316], ["Ti", 0.1589, 0.6188, 0.8209], ["O", 0.9207, 0.3758, 0.8997], ["O", 0.6408, 0.3402, 0.6689], ["O", 0.664, 0.8377, 0.6734], ["O", 0.1754, 0.288, 0.9574], ["O", 0.4081, 0.1581, 0.8992], ["O", 0.1236, 0.2355, 0.9033], ["O", 0.3062, 0.1687, 0.6692], ["O", 0.4685, 0.7801, 0.7247], ["O", 0.8461, 0.6853, 0.9584], ["O", 0.3909, 0.1467, 0.8407], ["O", 0.8827, 0.8621, 0.7903], ["Zr", 0.4628, 0.3964, 0.7504], ["O", 0.3482, 0.6774, 0.6741], ["Zr", 0.6951, 0.036, 0.8703], ["Zr", 0.2813, 0.2261, 0.8135], ["N", 0.843, 0.1734, 0.6734], ["O", 0.1397, 0.2211, 0.8461], ["O", 0.768, 0.1784, 0.838], ["O", 0.2013, 0.8242, 0.7312], ["N", 0.3207, 0.3913, 0.7838], ["Zr", 0.5708, 0.1462, 0.8195], ["Ti", 0.28, 0.2192, 0.9252], ["Ti", 0.4623, 0.6082, 0.7014], ["O", 0.6559, 0.3481, 0.8404], ["O", 0.842, 0.3547, 0.723], ["O", 0.6011, 0.5921, 0.7276], ["N", 0.0248, 0.6833, 0.9054], ["N", 0.4204, 0.4098, 0.8446], ["N", 0.7529, 0.3208, 0.7888], ["Zr", 0.4735, 0.6407, 0.9288], ["O", 0.9921, 0.4865, 0.8405], ["N", 0.7077, 0.421, 0.9012], ["Zr", 0.6825, 0.5218, 0.9376], ["O", 0.9577, 0.4851, 0.6716], ["Zr", 0.2843, 0.9682, 0.8703], ["Zr", 0.4715, 0.1859, 0.6919], ["Zr", 0.679, 0.985, 0.9385], ["N", 0.8464, 0.1835, 0.9566], ["N", 0.5884, 0.7347, 0.7823], ["O", 0.8657, 0.0721, 0.9063], ["O", 0.3436, 0.6663, 0.9589]]}, "definitions": "The barrier for holes is the channel's valence edge less the insulator's, and that for electrons is the insulator's conduction edge less the channel's. By our own rule, the glass's valence edge passes over one filled level for every 20 anions, which in oxides usually puts it 0.2 to 0.7 eV under the highest, and with nitrogen can put it further. Its conduction edge passes over up to as many empty levels that are spread over fewer than ten atoms.", "run_times": ["r²SCAN and HSE06 on the channel's crystal (4 atoms): 11 s on 16 vCPUs (Intel Xeon).", "melt, quench and vibrations of the glass with PET-MAD, 6 runs (104 atoms): 1,680 to 4,623 s each on 4 vCPUs (AMD EPYC).", "r²SCAN relaxation of the glass in the DFT code, 6 runs (104 atoms): 252 to 1,016 s each on 16 vCPUs (Intel Xeon).", "levels of the glass in the DFT code, once with HSE06 and twice with dielectric-dependent PBE0, 6 runs (104 atoms): 358 to 567 s each on 16 vCPUs (Intel Xeon).", "melt and quench of the insulator on the channel with PET-MAD, 10 runs (285 atoms): 1,431 to 3,702 s each on 16 vCPUs (AMD EPYC).", "r²SCAN relaxation of the stack in the DFT code, 10 runs (375 atoms): 422 to 1,217 s each on 16 vCPUs (Intel Xeon)."]}